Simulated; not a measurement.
{"formula": "Ba3SrTe4", "space_group": "Cmmm", "property": "electronic permittivity and Born charges", "method": {"name": "HSE06 perturbation theory, with the ions held, on the structure from r²SCAN+rVV10", "program": "dft", "known_error": "In our tests of HSE06 on 19 crystals without moments, the electronic permittivity was typically 2% from the measured one, and at worst 35% too low."}, "notes": ["The indices and the reflectance, at normal incidence, hold well below the gap and above the vibrations, and the polarisability is by Clausius and Mossotti's relation. A single permittivity is a mean over directions, and the single index and the reflectance follow from the mean electronic permittivity. The principal indices are listed lowest first, and the birefringence is their spread.", "Tensors have x along a and y in the plane of a and b, and a Born tensor is that of the atom at its site's listed position, with a row for each direction of the field. An element's sites are numbered in the structure's order.", "The structure's stability wasn't tested in HSE06.", "The values leave out spin–orbit coupling.", "The remaining notes are on the crystal's structure and ground state.", "The gap in r²SCAN+rVV10 is typically 20 to 30% too narrow, by our tests.", "With spin–orbit coupling a gap in r²SCAN+rVV10 is usually too narrow, so it needn't be nearer the real one than the gap without."], "caution": "Some of these results are doubtful; see the notes after them.", "structure": {"cell": {"a": 9.805, "b": 13.864, "c": 4.901}, "sites": [["Ba", "2a", 0, 0, 0], ["Ba", "4f", 0.25, 0.25, 0.5], ["Sr", "2b", 0.5, 0, 0], ["Te", "4h", 0.2585, 0, 0.5], ["Te", "4i", 0, 0.2543, 0]], "relaxed_in": "r²SCAN+rVV10", "starting_structure": "a calculated one from the Alexandria database"}, "values": {"electronic_permittivity": 5.27, "refractive_index": 2.3, "principal_refractive_indices": [2.296, 2.297, 2.297], "birefringence": 0.002, "reflectance_below_the_gap": 0.155, "electronic_polarisability_Å3_per_formula_unit": 46.7, "electronic_permittivity_tensor": [[5.28, 0, 0], [0, 5.27, 0], [0, 0, 5.27]], "born_charges_e": [{"site": "Ba1", "mean": 2.53, "tensor": [[2.56, 0, 0], [0, 2.54, 0], [0, 0, 2.5]]}, {"site": "Ba2", "mean": 2.51, "tensor": [[2.51, -0.05, 0], [-0.05, 2.5, 0], [0, 0, 2.51]]}, {"site": "Sr", "mean": 2.4, "tensor": [[2.37, 0, 0], [0, 2.41, 0], [0, 0, 2.43]]}, {"site": "Te1", "mean": -2.48, "tensor": [[-2.48, 0, 0], [0, -2.49, 0], [0, 0, -2.47]]}, {"site": "Te2", "mean": -2.49, "tensor": [[-2.5, 0, 0], [0, -2.48, 0], [0, 0, -2.5]]}]}, "ground_state": {"method": "r²SCAN+rVV10", "program": "dft", "energy_above_hull_meV_per_atom": 9, "magnetic_order": "none"}, "notes_on_the_results": {"notes": ["Those differ slightly, which adds to the error of any difference between the runs, and can by itself fail a check.", "The field's k-mesh was a little too coarse. So HSE06's response is corrected by two thirds of the change that r²SCAN shows from that mesh to a converged one, since HSE06's electronic permittivity changed by about that share in our tests. Uncorrected, the mean electronic permittivity is 5.17."]}, "run_times": {"this_property": ["HSE06 single point (8 atoms, 16 k-points): 17 s on 16 vCPUs (AMD EPYC).", "HSE06 DFPT permittivity and Born charges with their ground state (8 atoms, 16 k-points): 11 min on 16 vCPUs (AMD EPYC).", "r²SCAN DFPT permittivity and Born charges with their ground state (8 atoms, 16 k-points): 76 s on 4 vCPUs (AMD EPYC).", "r²SCAN DFPT permittivity and Born charges with their ground state (8 atoms, 54 k-points, further k-points of its own for the field's response): 26 s on 16 vCPUs (AMD EPYC).", "Together these used 3.3 vCPU-hours."]}}